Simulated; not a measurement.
{"formula": "Ba2LaZn", "space_group": "P4mm", "property": "magnetic moments under pressure", "method": {"name": "r²SCAN, from cells of slightly less and more volume with the shape and atoms relaxed, at 0 K", "program": "dft", "known_error": "In our tests of r²SCAN on three strongly magnetic metals, the net moment's fall with pressure was within 12% of the measured one in two of them, but three times too small in YFe₂, and in 29 crystals whose d ln m/d ln V was 1 or more, another meta-GGA found no magnetic order in half, and typically differed by a factor of two in the rest."}, "notes": ["The remaining notes are on the crystal's structure and ground state.", "r²SCAN can give a metal moments that are too large, or that the real one lacks, and can choose the wrong order."], "caution": "Some of these results are doubtful; see the notes after them.", "structure": {"cell": {"a": 4.001, "c": 10.816}, "sites": [["Ba", "1a", 0, 0, 0], ["Ba", "1b", 0.5, 0.5, 0.3568], ["La", "1a", 0, 0, 0.6708], ["Zn", "1b", 0.5, 0.5, 0.8034]], "relaxed_in": "r²SCAN", "starting_structure": "a calculated one from the Alexandria database"}, "values": {"log_moment_slope_with_log_volume": 0.36, "hydrostatic_bulk_modulus_GPa": 17.4}, "ground_state": {"method": "r²SCAN", "program": "dft", "energy_above_hull_meV_per_atom": 60, "magnetic_order": "antiferromagnetic"}, "notes_on_the_results": {"notes": ["With 2% less and more volume (steps of 0.02 in ln V), and the shape and atoms relaxed, in the same magnetic order, the pressure changes by +0.36 and −0.34 GPa, which is a bulk modulus of 17.4 GPa. Each 1% of volume changes a by 0.31% and c by 0.38%.", "The integral of the spin density's size, which is 0.37 μB per atom, changes by −0.76% when squeezed and by +0.70% when stretched, so d ln m/d ln V is 0.36.", "Its elastic constants didn't settle whether the structure is mechanically stable, and these results are for it with its symmetry kept."]}, "run_times": {"this_property": ["r²SCAN relaxation in a fixed cell, 5 runs (8 atoms, 288 k-points, spin-polarised): from 44 s (2 steps) to 1.8 min (4 steps) on 16 vCPUs (Intel Xeon), summing to 6.4 min."]}}